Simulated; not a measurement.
{"formula": "CsNp(PO4)2", "space_group": "P-3", "property": "phonon spectrum", "method": {"name": "harmonic phonons by finite displacements in r²SCAN", "program": "The DFT code for the forces and phonopy 4.13 for the interpolation, with our own scripts for the force constants and sums", "known_error": "In our tests of r²SCAN on magnetic insulators, mostly with a U, the highest optical frequency at Γ, without any longitudinal shift, was typically 1% from the measured one and at worst 35% (17 crystals), and the entropy, which lacks the spins' part, up to 22% too low (4)."}, "notes": ["The force constants are from frozen waves at 4 distinct wavevectors, on a superlattice that is at least 10 Å across.", "The LO–TO splitting is from Born charges and ε∞ found by perturbation theory with PBEsol+U, on the crystal as relaxed in PBEsol+U, with a U of 4 eV on Np, so the longitudinal modes and the highest frequency are less sure than the rest.", "The sums over the modes are given whether or not the crystal survives to each temperature, and leave out anharmonicity, thermal expansion and the spins' part.", "An instability between the calculated wavevectors could be missed, as could a weak one to a uniform strain.", "The Debye temperature is that of a Debye spectrum with the same mean frequency, and can lie far from the usual one, which rests on the sound waves.", "The vibrations are calculated without spin–orbit coupling, which can shift them with such heavy atoms.", "We haven't tested the vibrations of any compound of Np, Pu, Am or Cm against measurement.", "The remaining notes are on the crystal's structure and ground state.", "A partly filled 5f shell has several states in r²SCAN, and a calculation can end in one that is up to 0.1 eV per atom above the lowest, with another gap and another ranking of the magnetic orders.", "The ground state's moments on neptunium are the spins alone, without the orbital moments that spin–orbit coupling brings. The real moments on neptunium, and their order, may be quite different, or they may vanish.", "r²SCAN puts the filled 5f levels of neptunium too high and the empty ones too low, so the real gap may be much wider than r²SCAN's, as it was by 1.5 to 2 eV in our tests of three dioxides.", "With spin–orbit coupling a gap in r²SCAN is usually too narrow, so it needn't be nearer the real one than the gap without.", "r²SCAN can choose the wrong magnetic order, or give one to a crystal that really has none."], "caution": "Some of these results are doubtful; see the notes after them.", "values": {"has_imaginary_modes": false, "highest_frequency_cm-1": 1254, "optical_frequencies_at_gamma_cm-1": [46, 46, 57, 94, 94, 111, 111, 156, 160, 160, 165, 222, 222, 332, 352, 382, 382, 383, 383, 490, 508, 579, 579, 582, 582, 792, 792, 859, 859, 959, 984, 1205, 1254], "frequencies_at_zone_boundary_cm-1": {"A": [26, 26, 33, 37, 37, 63, 92, 92, 115, 115, 156, 156, 160, 167, 224, 224, 332, 364, 382, 382, 383, 383, 502, 508, 578, 578, 582, 582, 792, 792, 859, 859, 978, 984, 1253, 1254], "M": [40, 43, 53, 60, 65, 91, 100, 119, 127, 144, 149, 166, 170, 214, 222, 227, 291, 332, 386, 388, 390, 396, 488, 496, 588, 593, 595, 600, 799, 866, 880, 947, 958, 1051, 1211, 1213], "L": [45, 46, 57, 60, 62, 92, 101, 118, 124, 142, 153, 166, 168, 215, 219, 226, 292, 331, 383, 389, 389, 400, 488, 496, 587, 592, 593, 603, 799, 866, 881, 947, 957, 1048, 1212, 1213]}, "dispersion_cm-1": {"(ζ, 0, 0)": {"ζ = 0": [0, 0, 0, 46, 48, 57, 94, 94, 111, 114, 156, 160, 160, 165, 222, 270, 332, 352, 382, 383, 383, 398, 490, 508, 579, 579, 582, 592, 792, 792, 859, 959, 984, 1019, 1205, 1254], "ζ = 1/4*": [26, 36, 48, 51, 51, 66, 100, 112, 117, 125, 146, 163, 172, 186, 222, 251, 323, 334, 383, 385, 391, 394, 486, 502, 582, 586, 592, 598, 795, 840, 863, 955, 965, 1041, 1206, 1235], "ζ = 1/2": [40, 43, 53, 60, 65, 91, 100, 119, 127, 144, 149, 166, 170, 214, 222, 227, 291, 332, 386, 388, 390, 396, 488, 496, 588, 593, 595, 600, 799, 866, 880, 947, 958, 1051, 1211, 1213]}, "(ζ, ζ, 0)": {"ζ = 0": [0, 0, 0, 46, 48, 57, 94, 94, 111, 114, 156, 160, 160, 165, 222, 270, 332, 352, 382, 383, 383, 398, 490, 508, 579, 579, 582, 592, 792, 792, 859, 959, 984, 1019, 1205, 1254], "ζ = 1/3*": [36, 55, 55, 57, 83, 83, 121, 121, 136, 144, 144, 155, 196, 196, 214, 226, 313, 313, 383, 383, 392, 403, 491, 491, 587, 590, 598, 598, 851, 851, 866, 953, 953, 1044, 1210, 1210], "ζ = 1/2": [40, 43, 53, 60, 65, 91, 100, 119, 127, 144, 149, 166, 170, 214, 222, 227, 291, 332, 386, 388, 390, 396, 488, 496, 588, 593, 595, 600, 799, 866, 880, 947, 958, 1051, 1211, 1213]}, "(0, 0, ζ)": {"ζ = 0": [0, 0, 0, 46, 46, 74, 94, 94, 111, 111, 160, 160, 161, 165, 222, 222, 332, 364, 382, 382, 383, 383, 502, 508, 579, 579, 582, 582, 792, 792, 859, 859, 979, 984, 1251, 1254], "ζ = 1/4*": [16, 16, 21, 43, 43, 69, 93, 93, 113, 113, 158, 158, 161, 166, 223, 223, 332, 364, 382, 382, 383, 383, 502, 508, 578, 578, 582, 582, 792, 792, 859, 859, 978, 984, 1252, 1254], "ζ = 1/2": [26, 26, 33, 37, 37, 63, 92, 92, 115, 115, 156, 156, 160, 167, 224, 224, 332, 364, 382, 382, 383, 383, 502, 508, 578, 578, 582, 582, 792, 792, 859, 859, 978, 984, 1253, 1254]}}, "density_of_states": {"bin_width_cm-1": 100, "percent_of_modes": [17, 21, 7, 16, 5, 11, 1, 1, 7, 6, 3, 0, 6]}, "mean_frequency_cm-1": 427, "mean_frequency_by_element_cm-1": {"Cs": 50, "Np": 140, "P": 616, "O": 463}, "debye_temperature_of_the_mean_frequency_K": 820, "widest_gap_cm-1": 188, "branch_groups": [{"branches": 16, "range_cm-1": [0, 269], "kinetic_energy_percent": {"O": 55, "Cs": 19, "Np": 16}}, {"branches": 2, "range_cm-1": [291, 364], "kinetic_energy_percent": {"O": 75, "Np": 14, "P": 10}}, {"branches": 4, "range_cm-1": [380, 404], "kinetic_energy_percent": {"O": 96}}, {"branches": 2, "range_cm-1": [485, 508], "kinetic_energy_percent": {"O": 75, "P": 25}}, {"branches": 4, "range_cm-1": [578, 604], "kinetic_energy_percent": {"O": 67, "P": 32}}, {"branches": 6, "range_cm-1": [792, 1051], "kinetic_energy_percent": {"O": 74, "P": 26}}, {"branches": 2, "range_cm-1": [1205, 1254], "kinetic_energy_percent": {"O": 60, "P": 40}}], "zero_point_energy_meV_per_atom": 79.5, "vibrational_free_energy_meV_per_atom": {"50 K": 79, "100 K": 76, "200 K": 62, "298 K": 42, "600 K": -53, "1000 K": -232}, "vibrational_entropy_J_per_K_mol_atoms": {"50 K": 3.6, "100 K": 8.5, "200 K": 16.6, "298 K": 22.9, "600 K": 36.8, "1000 K": 48.6}, "isochoric_heat_capacity_J_per_K_mol_atoms": {"50 K": 5.2, "100 K": 9.2, "200 K": 14.2, "298 K": 17.4, "600 K": 22.0, "1000 K": 23.7}, "isochoric_specific_heat_at_298_K_J_per_g_K": 0.374, "mean_on_site_force_constant_N_per_m": {"Cs": 22, "Np": 500, "P": 934, "O": 306}, "rms_displacement_along_one_axis_at_298_K_Å": null, "rms_displacement_along_one_axis_at_0_K_Å": {"Cs": 0.052, "Np": 0.032, "P": 0.045, "O": 0.067}, "rms_displacement_by_axis_at_298_K_Å": null}, "structure": {"cell": {"a": 5.152, "c": 9.199}, "sites": [["Cs", "1a", 0, 0, 0], ["Np", "1b", 0, 0, 0.5], ["P", "2d", "1/3", "2/3", 0.2944], ["O", "2d", "1/3", "2/3", 0.1335], ["O", "6g", 0.0807, 0.366, 0.3607]], "relaxed_in": "r²SCAN", "starting_structure": "a calculated one from the Open Quantum Materials Database"}, "ground_state": {"method": "r²SCAN", "program": "dft", "energy_above_hull_meV_per_atom": 12, "magnetic_order": "ferromagnetic", "kind_of_order_is_decided_in_this_method": false}, "notes_on_the_results": {"notes": ["The optical frequencies at Γ are without the shift of the longitudinal modes, which takes none above the highest.", "The zone's boundary is listed only where a wave doubles the cell. The softest mode there has 57% of its kinetic energy on Np, 29% on O and 14% on P, and moves the atoms mostly perpendicular to c.", "In the interpolation, a few waves near zero frequency give 11% of the atoms' mass-weighted mean square displacement when warm. So the displacements at 298 K are unsettled and may be far off, and those at 0 K and the sums at 50 to 200 K are less sure than the rest.", "The forces are those of its calculated ferromagnetic order at 0 K.", "The dispersion's lines are in the reciprocal axes of the conventional cell, and run from Γ up to the wave that doubles the primitive cell. A point with * is interpolated, which is least sure for the lowest branches, and can make a real mode imaginary. At ζ = 0 the longitudinal modes have their shift for that direction. Here the interpolation may well make the lowest modes too soft.", "The remaining notes are on the crystal's structure and ground state.", "The magnetic order is undecided, since the lowest states are too close to rank with confidence."]}, "run_times": {"this_property": ["r²SCAN single point (12 atoms, 144 k-points, spin-polarised): 86 s on 4 vCPUs (Intel Xeon).", "r²SCAN single point, 59 runs (spin-polarised): from 64 s (12 atoms, 144 k-points) to 4.5 min (24 atoms, 72 k-points) on 16 vCPUs (Intel Xeon), summing to 2.6 h.", "PBEsol+U single point, 5 runs (12 atoms, spin-polarised): from 10 s (32 k-points, light settings) to 68 s (196 k-points) on 4 vCPUs (Intel Xeon), summing to 2.1 min.", "PBEsol+U search for the lowest filling of the orbitals, 2 runs (12 atoms, 18 k-points, spin-polarised, light settings): 8 s to 2.2 min each on 4 vCPUs (Intel Xeon).", "PBEsol+U relaxation (12 atoms, 48 k-points, spin-polarised, 8 steps): 1.7 min on 4 vCPUs (Intel Xeon).", "PBEsol+U single point with band energies, 2 runs (12 atoms, 196 k-points, spin-polarised): 17 s (bands at 23 k-points) and 18 s (bands at 53 k-points) on 16 vCPUs (Intel Xeon).", "PBEsol+U DFPT permittivity and Born charges with their ground state (12 atoms, 75 k-points, 144-point k-mesh for the field's response in a reduced basis, 288-point k-mesh for the sum of the electric susceptibility, spin-polarised): 3.8 min on 16 vCPUs (Intel Xeon).", "phonopy, phonon spectrum and thermal properties from given force constants (12 atoms): 4 s on 4 vCPUs (AMD EPYC).", "phonopy, phonon density of states from given force constants (12 atoms): 3 s on 4 vCPUs (AMD EPYC).", "phonopy, phonon dispersion from given force constants (12 atoms): 2 s on 4 vCPUs (AMD EPYC).", "Together these used 43 vCPU-hours."]}}